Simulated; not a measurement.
{"material": "ZrVSi on CdTe(110)", "family": "metallic compounds on III–V and II–VI semiconductors", "design": {"semiconductor": "CdTe", "face": "(110)", "contact": "ZrVSi"}, "name": "ZrVSi on CdTe(110)", "semiconductor": "CdTe", "semiconductor_face": "(110)", "contact": "ZrVSi", "contact_structure": "relaxed from COD 9008332", "contact_space_group": "P4/nmm", "spin": "none, so any magnetic order is left out", "terminating_element": null, "segregated_element": null, "method": "Periodic cells of alternating semiconductor and contact, each with two interfaces and its own orientation of the contact, which takes the strain. The learned potential PET-MAD chose each cell's endings and arrangement. Our DFT code then relaxed all but the semiconductor's middle in r²SCAN (PAW, 480 eV). A barrier joins r²SCAN's Fermi level to the bulk's HSE06 band edges through the electrostatic potential in that middle, with spin–orbit coupling in the valence edge. It and the interface energy are means of the cell's two interfaces. The interface energy is against the bulk semiconductor and the strained contact, whose strain energy is the learned potential's, at the chemical potentials given, which are in the middle of any range that is left free, and against the pure element for any added atoms. That with no reservoir has each cell at the potentials that favour it least, of those that the two crystals allow. A relaxation has settled once its forces are under 0.12 eV/Å and the next step promises under 0.03 eV, or once they are under 0.35 eV/Å and two steps have gained under 0.03 eV.", "check_against_measurements": {"summary": "This method failed its comparison with measurements on such contacts. Against 47 published barriers of cleanly laid contacts on III–V crystals, nearly all pure metals and two on an antimony-covered face, it was 0.30 eV off (root mean square), and 0.19 eV too low on average. The difference between two contacts on one crystal was 0.22 eV off, which is worse than the 0.17 eV of predicting none, though the difference between two semiconductors under one metal did beat that. These compounds, the ordered alloys and interface energies are unchecked. So these values are this method's, and aren't known to be a real contact's.", "properties": {}}, "notes": ["with one cell, the barrier is that of the arrangement found, and another search could give a different one", "every interface is clean and at 0 K; the search lets the outer 3 to 4 Å of each crystal mix, which for a reactive metal can take up most or all of the contact, as that may be only 11 Å thick", "the search is short and can miss the lowest arrangement, and the barriers have no image lowering or band bending", "the k-mesh is shifted to leave out the zone's centre, so states at a band's very edge aren't sampled; a negative barrier means that the Fermi level lies in the band, and its size is rough", "VASP supplied the band edges' small steps from the k-mesh to the true extrema, and the spin–orbit shift", "the comparison with measurements above has no II–VI crystal; in a separate one, electron barriers on ZnS, ZnTe and CdTe were nearly 0.4 eV too low"], "caution": "Some of these results are doubtful; see the notes after them.", "electron_barrier_eV": -0.03, "hole_barrier_eV": 1.27, "hse06_band_gap_eV": 1.24, "interface_energy_J_per_m2": 0.92, "interface_energy_with_no_reservoir_J_per_m2": 1.9, "values_are": "means over the cells", "cells_without_a_result": 0, "barrier_standard_error_eV": 0.15, "barrier_standard_error_is": "from the difference between a cell's two interfaces", "chemical_potentials_against_the_elements_eV": {"Cd": -0.57, "Te": -0.57, "Zr": -0.81, "V": -0.81, "Si": -0.81}, "cells": [{"contact_face": "(101)", "contact_strains_percent": [3.0, -1.0], "area_angstrom2": 91.3, "formula": "Cd30Si25Te34V24Zr30", "electron_barrier_eV": -0.03, "hole_barrier_eV": 1.27, "interface_energy_J_per_m2": 0.92, "rough_electron_barriers_at_the_semiconductors_upper_and_lower_faces_from_the_field_in_its_middle_eV": [0.12, -0.17], "depth_of_the_deepest_atom_whose_bonding_differs_from_the_bulks_angstrom": 5.0, "k_mesh": [4, 2, 1], "largest_force_eV_per_angstrom": 0.074, "relaxation_settled": true, "thickest_mixed_layer_angstrom": 0.0, "contact_atoms": 79, "contact_atoms_over_3.6_angstrom_from_the_semiconductors": 57, "structure_from_the_learned_potential": {"lattice_angstrom": [[4.639, 6.561, 0.0], [-9.278, 6.561, 0.0], [-2.762, 5.748, 39.395]], "species": ["Zr", "Zr", "Zr", "V", "V", "V", "Si", "Si", "Si", "Si", "Si", "Si", "V", "V", "V", "Zr", "Zr", "Zr", "Zr", "Zr", "Zr", "Te", "Te", "Te", "Te", "Te", "Cd", "Cd", "Te", "Cd", "Cd", "Te", "Te", "Te", "Cd", "Cd", "Cd", "Te", "Te", "Te", "Cd", "Cd", "Cd", "Te", "Te", "Te", "Cd", "Cd", "Cd", "Te", "Te", "Te", "Cd", "Cd", "Cd", "Te", "Te", "Te", "Cd", "Cd", "Cd", "Te", "Te", "Te", "Cd", "Cd", "Cd", "Te", "Te", "Te", "Cd", "Cd", "Cd", "Cd", "Cd", "Te", "Cd", "Te", "Te", "Te", "Cd", "Te", "Te", "Cd", "Te", "Si", "Zr", "Zr", "Zr", "Zr", "Zr", "Zr", "V", "V", "V", "Si", "Si", "Si", "Si", "Si", "Si", "V", "V", "V", "Zr", "Zr", "Zr", "Zr", "Zr", "Zr", "V", "V", "V", "Si", "Si", "Si", "Si", "Si", "Si", "V", "V", "V", "Zr", "Zr", "Zr", "Zr", "Zr", "Zr", "V", "V", "V", "Si", "Si", "Si", "Si", "Si", "Si", "V", "V", "V", "Zr", "Zr", "Zr"], "cartesian_positions_angstrom": [[2.696, 4.895, -15.373], [-3.492, 9.251, -15.371], [-0.415, 7.082, -15.356], [0.93, 2.401, -14.994], [-5.255, 6.766, -14.994], [-2.167, 4.59, -14.982], [-0.477, 0.392, -14.302], [-6.667, 4.737, -14.287], [-3.626, 2.603, -14.262], [-5.92, 9.137, -14.088], [0.296, 4.742, -14.072], [-2.823, 6.943, -14.066], [-7.277, 7.113, -13.476], [-1.146, 2.801, -13.445], [-4.234, 4.968, -13.433], [1.774, 6.916, -12.898], [-4.37, 11.244, -12.898], [-1.36, 9.079, -12.781], [-1.43, 5.588, -12.144], [1.642, 3.304, -12.07], [-4.586, 7.798, -12.156], [-0.174, 0.83, -11.557], [-6.248, 5.312, -11.467], [-3.207, 3.194, -11.447], [1.152, 5.704, -10.397], [-2.312, 7.694, -10.205], [-4.951, 10.489, -10.113], [-0.761, 3.513, -9.679], [-6.899, 8.487, -9.271], [-4.802, 6.55, -9.137], [3.056, 7.378, -8.723], [-4.472, 4.848, -6.981], [-4.66, 11.675, -7.248], [-0.021, 5.049, -6.949], [-2.341, 10.202, -6.595], [-6.999, 10.017, -6.806], [-2.066, 3.091, -7.042], [-2.32, 8.201, -4.639], [-6.959, 8.201, -4.639], [-2.32, 1.64, -4.639], [-4.639, 6.561, -4.639], [-9.278, 6.561, -4.639], [0.0, 6.561, -4.639], [-4.639, 4.92, -2.32], [-4.639, 11.481, -2.32], [0.0, 4.92, -2.32], [-2.32, 9.841, -2.32], [-6.959, 9.841, -2.32], [-2.32, 3.28, -2.32], [-2.32, 8.201, 0.0], [-6.959, 8.201, 0.0], [-2.32, 1.64, 0.0], [-4.639, 6.561, 0.0], [-9.278, 6.561, 0.0], [0.0, 6.561, 0.0], [-4.639, 4.92, 2.32], [-4.639, 11.481, 2.32], [0.0, 4.92, 2.32], [-2.32, 9.841, 2.32], [-6.959, 9.841, 2.32], [-2.32, 3.28, 2.32], [-2.32, 8.201, 4.639], [-6.959, 8.201, 4.639], [-2.32, 1.64, 4.639], [-4.639, 6.561, 4.639], [-9.278, 6.561, 4.639], [0.0, 6.561, 4.639], [-4.612, 4.851, 6.922], [-4.704, 11.5, 6.953], [0.016, 4.959, 7.02], [-2.377, 9.952, 6.844], [-6.985, 9.817, 7.002], [-2.249, 3.228, 6.957], [0.073, 6.962, 9.013], [-0.061, 0.19, 9.096], [-2.453, 8.255, 9.113], [-4.615, 6.432, 9.221], [-2.257, 1.862, 9.377], [-6.872, 8.14, 9.377], [-4.408, 11.698, 11.67], [-2.966, 9.101, 11.706], [-4.249, 4.885, 11.788], [-0.13, 7.212, 12.138], [-7.037, 8.42, 12.216], [-0.504, 3.25, 12.441], [-4.608, 7.465, 13.394], [-6.544, 4.954, 13.568], [-3.292, 2.74, 13.572], [-0.197, 0.571, 13.73], [-4.952, 10.151, 14.22], [-1.953, 8.031, 14.276], [1.107, 5.78, 14.277], [-3.798, 5.57, 14.761], [-6.68, 7.586, 14.836], [-0.639, 3.322, 15.091], [-0.488, 10.086, 15.456], [1.879, 3.431, 15.473], [-1.316, 5.702, 15.508], [2.582, 7.878, 15.534], [-3.535, 12.245, 15.575], [-4.304, 7.924, 15.691], [-2.717, 3.732, 16.376], [0.449, 1.486, 16.401], [-5.714, 5.872, 16.424], [3.311, 5.564, 16.772], [0.192, 7.773, 16.794], [-2.86, 9.952, 16.821], [0.241, 4.515, 17.499], [-2.84, 6.686, 17.546], [-5.963, 8.897, 17.545], [-1.55, 2.023, 17.944], [-4.65, 4.175, 17.999], [-7.705, 6.358, 18.014], [0.902, 2.186, 18.777], [-2.186, 4.368, 18.777], [-5.262, 6.562, 18.806], [1.717, 6.611, 18.763], [-1.379, 8.779, 18.804], [-4.474, 10.978, 18.788], [4.154, 6.793, 19.566], [1.069, 8.966, 19.588], [-2.021, 11.152, 19.603], [2.388, 4.283, 20.035], [-0.7, 6.458, 20.045], [-3.799, 8.653, 20.053], [-0.692, 3.204, 20.732], [-3.778, 5.386, 20.758], [-6.877, 7.585, 20.746], [2.182, 7.257, 21.2], [-0.913, 9.449, 21.222], [-4.004, 11.645, 21.202], [-0.016, 0.877, 22.006], [-3.105, 3.053, 22.016], [-6.204, 5.258, 22.025], [0.804, 5.304, 21.995], [-2.3, 7.492, 22.006], [-5.387, 9.691, 22.002], [3.245, 5.485, 22.835], [0.144, 7.661, 22.83], [-2.948, 9.86, 22.84], [1.466, 2.972, 23.219], [-1.613, 5.151, 23.226], [-4.733, 7.363, 23.25]]}, "structure_relaxed_in_r2scan": {"lattice_angstrom": [[4.639, 6.561, 0.0], [-9.278, 6.561, 0.0], [-2.739, 5.782, 39.386]], "species": ["Zr", "Zr", "Zr", "V", "V", "V", "Si", "Si", "Si", "Si", "Si", "Si", "V", "V", "V", "Zr", "Zr", "Zr", "Zr", "Zr", "Zr", "Te", "Te", "Te", "Te", "Te", "Cd", "Cd", "Te", "Cd", "Cd", "Te", "Te", "Te", "Cd", "Cd", "Cd", "Te", "Te", "Te", "Cd", "Cd", "Cd", "Te", "Te", "Te", "Cd", "Cd", "Cd", "Te", "Te", "Te", "Cd", "Cd", "Cd", "Te", "Te", "Te", "Cd", "Cd", "Cd", "Te", "Te", "Te", "Cd", "Cd", "Cd", "Te", "Te", "Te", "Cd", "Cd", "Cd", "Cd", "Cd", "Te", "Cd", "Te", "Te", "Te", "Cd", "Te", "Te", "Cd", "Te", "Si", "Zr", "Zr", "Zr", "Zr", "Zr", "Zr", "V", "V", "V", "Si", "Si", "Si", "Si", "Si", "Si", "V", "V", "V", "Zr", "Zr", "Zr", "Zr", "Zr", "Zr", "V", "V", "V", "Si", "Si", "Si", "Si", "Si", "Si", "V", "V", "V", "Zr", "Zr", "Zr", "Zr", "Zr", "Zr", "V", "V", "V", "Si", "Si", "Si", "Si", "Si", "Si", "V", "V", "V", "Zr", "Zr", "Zr"], "cartesian_positions_angstrom": [[2.69, 4.875, -15.361], [-3.501, 9.232, -15.351], [-0.419, 7.064, -15.355], [0.922, 2.386, -15.017], [-5.266, 6.74, -15.024], [-2.166, 4.566, -15.023], [-0.461, 0.419, -14.294], [-6.644, 4.749, -14.281], [-3.598, 2.626, -14.266], [-5.944, 9.093, -14.104], [0.272, 4.707, -14.093], [-2.837, 6.89, -14.085], [-7.27, 7.091, -13.453], [-1.179, 2.815, -13.429], [-4.238, 4.959, -13.434], [1.766, 6.927, -12.934], [-4.374, 11.253, -12.923], [-1.338, 9.066, -12.816], [-1.423, 5.58, -12.136], [1.629, 3.293, -12.097], [-4.577, 7.758, -12.183], [-0.179, 0.829, -11.569], [-6.238, 5.333, -11.478], [-3.203, 3.23, -11.473], [1.212, 5.716, -10.431], [-2.296, 7.736, -10.222], [-5.02, 10.396, -10.188], [-0.787, 3.578, -9.705], [-6.999, 8.467, -9.193], [-4.819, 6.576, -9.164], [3.158, 7.395, -8.747], [-4.463, 4.849, -6.984], [-4.666, 11.68, -7.186], [-0.022, 5.074, -6.955], [-2.328, 10.225, -6.6], [-7.004, 10.034, -6.814], [-2.032, 3.065, -7.065], [-2.32, 8.201, -4.639], [-6.959, 8.201, -4.639], [-2.32, 1.64, -4.639], [-4.639, 6.561, -4.639], [-9.278, 6.561, -4.639], [0.0, 6.561, -4.639], [-4.639, 4.92, -2.32], [-4.639, 11.481, -2.32], [0.0, 4.92, -2.32], [-2.32, 9.841, -2.32], [-6.959, 9.841, -2.32], [-2.32, 3.28, -2.32], [-2.32, 8.201, 0.0], [-6.959, 8.201, 0.0], [-2.32, 1.64, 0.0], [-4.639, 6.561, 0.0], [-9.278, 6.561, 0.0], [0.0, 6.561, 0.0], [-4.639, 4.92, 2.32], [-4.639, 11.481, 2.32], [0.0, 4.92, 2.32], [-2.32, 9.841, 2.32], [-6.959, 9.841, 2.32], [-2.32, 3.28, 2.32], [-2.32, 8.201, 4.639], [-6.959, 8.201, 4.639], [-2.32, 1.64, 4.639], [-4.639, 6.561, 4.639], [-9.278, 6.561, 4.639], [0.0, 6.561, 4.639], [-4.619, 4.863, 6.914], [-4.71, 11.49, 6.935], [0.014, 4.974, 7.023], [-2.375, 9.944, 6.865], [-6.998, 9.81, 7.019], [-2.254, 3.246, 6.957], [0.048, 6.98, 9.056], [-0.08, 0.182, 9.096], [-2.471, 8.276, 9.132], [-4.601, 6.416, 9.264], [-2.259, 1.873, 9.348], [-6.891, 8.11, 9.35], [-4.688, 11.671, 11.673], [-2.948, 9.195, 11.762], [-4.255, 4.852, 11.787], [-0.123, 7.216, 12.114], [-7.057, 8.297, 12.208], [-0.46, 3.274, 12.473], [-4.6, 7.454, 13.383], [-6.56, 4.966, 13.57], [-3.289, 2.711, 13.584], [-0.214, 0.551, 13.754], [-4.928, 10.131, 14.222], [-1.94, 8.02, 14.273], [1.088, 5.739, 14.242], [-3.794, 5.561, 14.757], [-6.674, 7.563, 14.84], [-0.646, 3.318, 15.126], [-0.477, 10.105, 15.471], [1.882, 3.404, 15.439], [-1.329, 5.693, 15.521], [2.589, 7.888, 15.559], [-3.524, 12.256, 15.59], [-4.302, 7.896, 15.684], [-2.724, 3.741, 16.4], [0.457, 1.467, 16.419], [-5.708, 5.871, 16.426], [3.31, 5.548, 16.774], [0.185, 7.772, 16.779], [-2.84, 9.948, 16.825], [0.247, 4.52, 17.497], [-2.831, 6.699, 17.561], [-5.943, 8.903, 17.535], [-1.535, 2.03, 17.961], [-4.641, 4.179, 18.024], [-7.704, 6.358, 18.026], [0.912, 2.184, 18.778], [-2.179, 4.371, 18.778], [-5.263, 6.563, 18.8], [1.731, 6.628, 18.758], [-1.363, 8.791, 18.806], [-4.458, 10.987, 18.788], [4.164, 6.79, 19.575], [1.076, 8.97, 19.592], [-2.018, 11.149, 19.61], [2.392, 4.286, 20.022], [-0.694, 6.459, 20.04], [-3.79, 8.653, 20.046], [-0.677, 3.212, 20.732], [-3.768, 5.395, 20.751], [-6.865, 7.59, 20.752], [2.184, 7.262, 21.192], [-0.897, 9.453, 21.205], [-3.999, 11.647, 21.198], [-0.018, 0.879, 22.003], [-3.097, 3.057, 22.01], [-6.195, 5.256, 22.021], [0.81, 5.307, 21.98], [-2.285, 7.501, 21.995], [-5.379, 9.696, 21.984], [3.254, 5.501, 22.804], [0.163, 7.676, 22.804], [-2.93, 9.873, 22.805], [1.468, 2.969, 23.205], [-1.613, 5.16, 23.22], [-4.716, 7.356, 23.232]]}}], "notes_on_the_results": {"notes": ["in cell 1 the two interfaces together are rich in the semiconductor's anions, as the search could choose among a face's endings and add atoms; a real contact with fewer to draw on could have another barrier", "at electron barriers under 0.12 eV the Fermi level is inside r²SCAN's own conduction band, whose electrons may hold the barrier up", "the search could add or remove atoms at the chemical potentials given, as if from a reservoir, and the interface energy includes what that gained; had the two crystals been their only source, with pure elements left over, the same cells would give 1.90 J/m², or less if those elements reacted in turn", "the calculated gap is 0.2 to 0.4 eV narrower than the measured one"]}, "run_times": ["structure search with the learned potential PET-MAD (143 atoms): 844 s on 16 vCPUs (AMD EPYC).", "r²SCAN relaxation in our DFT code (143 atoms): 236 s on 16 vCPUs (Intel Xeon).", "r²SCAN single point in our DFT code (143 atoms): 778 s on 16 vCPUs (AMD EPYC)."]}